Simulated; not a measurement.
{"material": "anatase TiO₂ with 1 Sc for Ti and 1 Cl for O in 8 formula units, in the lowest arrangement found, stress-free", "wanted": "its permittivity, soft modes and gap, as a capacitor's dielectric", "series": ["anatase TiO₂ with 1 M for Ti and 1 Cl for O in 8 formula units, in the lowest arrangement found, stress-free: M changes", "anatase TiO₂ with 1 Sc for Ti in 8 formula units, made neutral, in the lowest arrangement found, stress-free: what makes it neutral changes", "anatase TiO₂ with n times 1 Sc for Ti and 1 Cl for O, in the lowest arrangement found, stress-free: the share changes"], "method": "Plane-wave PAW DFT in VASP 6.6.1 (a patched build, r10), at 0 K and without spin, in a neutral periodic cell, Ti₇ScO₁₅Cl. It has a cutoff of 600 eV, mostly the GW potentials, a correction for Pulay stress, and 8 k-points, moved a quarter of a step off Γ. The learned potential PET-MAD relaxed all 5 distinct arrangements of the added and missing atoms. It then searched for distortions from 184 shaken starts, and PBEsol relaxed its lowest 6 minima and went on from the lowest. The arrangements had two searches, of which the second and longer favoured symmetric ones, and replaced the first only if PBEsol put it 3 meV per formula unit lower. Each functional relaxed the atoms and the lattice itself, and went on downhill wherever a vibration at Γ was unstable, alone or with a strain, whose stiffness was taken from the learned potential. So only distortions with this cell's period were tried. Force constants are by central differences: along all 69 directions in PBEsol, and along the soft and polar ones (16 in r²SCAN+rVV10 and 17 in the LDA) in the others, with PBEsol's between the rest. Optical permittivities and Born charges are by perturbation theory, which VASP doesn't have for meta-GGAs. So each permittivity that is labelled r²SCAN+rVV10 has that functional's structure and forces, but PBEsol's optical part and Born charges on that structure. For fields of 1 MV/cm, the atoms are relaxed at fixed strain under the field's forces on their zero-field Born charges, with the symmetry that the field leaves. Gaps are on a finer mesh through Γ. A hybrid's is for the r²SCAN+rVV10 structure, as PBEsol's gap there plus the hybrid's change from it on a coarse mesh. The dielectric-dependent hybrid is PBE0 with its share of exact exchange set to 1 over PBEsol's mean optical permittivity there.", "definitions": "Permittivities are relative and at fixed strain, for one domain with classical ions at 0 K, and have no part from moving walls, hopping defects or carriers. a, b and c are the conventional axes of the ideal anatase structure, as this cell deforms them. Where it shears them, values along a, b and c are along the three perpendicular directions that lie nearest to them. A mean is a third of the trace. A numerical range is for every force constant being 0.1 eV/Å² stiffer or softer, and a permittivity is given as over a value where a direction that carries a dipole is too flat to resolve. The permittivity between two fields is the change in electric displacement over the change in field, each applied to the relaxed cell. An axis's soft mode is the lowest transverse vibration that gives at least a tenth of the ions' permittivity along it, or else the one that gives most. Where several give about a tenth, a slight change in the forces can change which that is. A negative frequency is an imaginary one. A polar distortion is one that allows a polarisation which the ions on their ideal sites wouldn't, and may be only a dopant's off-centring. Shifts are from the nearest ideal sites, less the anions' mean shift. Their polarisation has no part from the electrons, and includes that of the atoms that move around a dopant or vacancy, which isn't ferroelectricity. Space groups hold within 0.012 Å, and coordinations are Hoppe's effective ones. A cell's framework is the bonds of the cations on Ti's sites, up to 1.3 times each one's mean length. The cell counts as its phase while it keeps most of the ideal framework's bonds, gains few others, and keeps roughly its shape, so it may be tilted, distorted, or rebuilt around a dopant.", "known_errors": ["Against measurements, where the first method is judged by marks that were set beforehand. In these checks alone, a cell with any polar distortion counts as having a 1/ε of 0, since none of the measured crystals is ferroelectric.", "1/ε of rutile, anatase, SnO₂ and GeO₂ at room temperature, in r²SCAN+rVV10, PBEsol and the LDA: 7 values are off by a mean 27%, 31% and 21%, or with signs −23%, −31% and −19% (mark 20%). That misses.", "1/ε of rutile, titanates and BaZrO₃ under 50 K, in r²SCAN+rVV10, PBEsol and the LDA: 6 values are off by a mean 32%, 49% and 31%, or with signs −27%, −49% and −2.7% (mark 20%). That misses.", "1/ε between undoped oxides or their axes, in r²SCAN+rVV10, PBEsol and the LDA: 20 changes are off by 23%, 24% and 26% of their mean size (mark 50%); the sign is right in 20, 20 and 20 of 20 (mark 80%). That passes. Scored again afterwards, with each polar cell's own permittivity: 20 changes are off by 24%, 26% and 26% of their mean size; the sign is right in 20, 19 and 20 of 20.", "1/ε with doping or alloying, in rutile, perovskites and MgO, where Al in rutile has only a sign, in r²SCAN+rVV10, PBEsol and the LDA: 7 changes are off by 132%, 122% and 136% of their mean size (mark 50%); the sign is right in 8, 5 and 7 of 10 (mark 80%). That misses. Scored again afterwards, with each polar cell's own permittivity: 7 changes are off by 62%, 72% and 63% of their mean size; the sign is right in 8, 6 and 7 of 10.", "SrTiO₃'s permittivity between ±1 MV/cm at room temperature, from a fit that is probably extrapolated, and which of two directions in rutile a field lowers more, in r²SCAN+rVV10, PBEsol and the LDA: 1 value is off by 39%, 54% and 17%, or with signs 39%, 54% and 17% (mark 30%); the sign is right in 1, 1 and 1 of 1 (mark 100%). That misses.", "Undoped oxides' soft modes at room temperature, in r²SCAN+rVV10, PBEsol and the LDA: 11 values are off by a mean 17%, 27% and 15%, or with signs −14%, −27% and −9% (mark 15%). That misses.", "Undoped oxides' lattice constants at room temperature, in r²SCAN+rVV10, PBEsol and the LDA: 12 values are off by a mean 0.2%, 0.3% and 1.2%, or with signs −0.2%, −0.3% and −1.2% (mark 0.5%). That passes.", "Undoped oxides' optical permittivity, which for the first method is PBEsol's on its structure, in r²SCAN+rVV10, PBEsol and the LDA: 7 values are off by a mean 15%, 16% and 15%, or with signs 15%, 16% and 15% (mark 10%). That misses.", "Undoped oxides' gaps, mostly optical ones, in HSE06, the dielectric-dependent hybrid, r²SCAN+rVV10, PBEsol and the LDA: 18 values are off by a mean 8%, 6%, 29%, 42% and 40%, or with signs −2.6%, 3.0%, −29%, −42% and −40% (mark 10%); 11 changes are off by 38%, 20%, 38%, 48% and 43% of their mean size (mark 50%); the sign is right in 10, 11, 10, 9 and 10 of 11 (mark 80%). That passes.", "A ferroelectric cell's permittivity is that of one frozen domain. So a dopant or strain that makes it more polar can lower it here, and yet raise it at room temperature, by bringing the Curie point nearer. No such permittivity has a check against measurements.", "A finer k-mesh moved a soft mode's force constant by up to 0.1 eV/Å² in rutile, anatase and SrTiO₃, which is about 3% of a permittivity of 100, and 30% of one of 1,000. Equivalent axes can differ by as much. Four cases were repeated whole on finer meshes, which moved their gaps by under 1%.", "In the first 63 repeats in Quantum ESPRESSO, with other potentials, PBEsol's 1/ε differed by a median 3%. Soft crystals differed more: KTaO₃'s permittivity was about 330 here and 2,500 there, and BaO's 109 and 75.", "A doped cell is one arrangement, and not an average over them. So the arrangement, and the cell's shape, can decide the sign of a change, and of a trend with the share.", "The learned potential slightly favours polar forms. Of the first 135 cells that were searched again from another seed, two ended lower, by 1 and 4 meV per formula unit. "], "doubts": ["Some of these results are doubtful; see the notes after them."], "static_permittivity_along_a_b_c": {"r²SCAN+rVV10": [166, 48.5, 26.2], "PBEsol": [96.2, 56.5, 27.5], "LDA": [143, 43.6, 23.6]}, "mean_static_permittivity": {"r²SCAN+rVV10": 80.1, "PBEsol": 60.0, "LDA": 70.1}, "principal_static_permittivities": {"r²SCAN+rVV10": [24.3, 48.5, 168], "PBEsol": [25.7, 56.5, 98.0], "LDA": [23.6, 43.6, 143]}, "optical_permittivity_along_a_b_c": {"PBEsol on the r²SCAN+rVV10 structure": [6.21, 6.38, 6.04], "PBEsol": [6.18, 6.37, 6.03], "LDA": [6.32, 6.46, 6.08]}, "along a (the most polarisable axis in PBEsol)": {"static_permittivity's_numerical_range": {"r²SCAN+rVV10": [138, 219], "PBEsol": [88.3, 108], "LDA": [120, 195]}, "permittivity_between_fields_of_±1_MV_per_cm": {"r²SCAN+rVV10": 108, "PBEsol": 117, "LDA": 84.3}, "polarisation_gained_in_each_field_uC_per_cm2": {"r²SCAN+rVV10": [12.69, 6.33], "PBEsol": [15.06, 5.51], "LDA": [7.38, 7.38]}, "energy_stored_in_each_field_J_per_cm3": {"r²SCAN+rVV10": [2.76, 2.62], "PBEsol": [2.63, 2.45], "LDA": [2.97, 2.97]}}, "soft_mode_along_a_b_c_per_cm": {"r²SCAN+rVV10": [46, 146, 346], "PBEsol": [55, 137, 335], "LDA": [44, 153, 354]}, "its_share_of_the_ions'_permittivity": {"r²SCAN+rVV10": [0.68, 0.26, 0.29], "PBEsol": [0.38, 0.29, 0.21], "LDA": [0.59, 0.22, 0.41]}, "the_cell's_lowest_and_highest_optical_vibration_per_cm": {"PBEsol": [55, 814]}, "gap_eV": {"r²SCAN+rVV10": 2.58, "PBEsol": 2.19, "LDA": 2.14, "HSE06": 3.74, "dielectric-dependent hybrid": 3.65}, "dielectric-dependent_hybrid's_share_of_exact_exchange": 0.161, "space_group": {"r²SCAN+rVV10": "P1, with a polar distortion", "PBEsol": "P1, with a polar distortion", "LDA": "Cm, with a polar distortion"}, "a_b_c_A": {"r²SCAN+rVV10": [3.894, 3.807, 9.662], "PBEsol": [3.891, 3.806, 9.659], "LDA": [3.853, 3.774, 9.575]}, "angles_deg": {"r²SCAN+rVV10": [90.9, 90.0, 90.0], "PBEsol": [90.8, 90.0, 90.0], "LDA": [90.8, 90.0, 90.0]}, "volume_per_formula_unit_A3": {"r²SCAN+rVV10": 35.81, "PBEsol": 35.75, "LDA": 34.81}, "mean_polar_shift_of_Ti_along_a_b_c_A": {"r²SCAN+rVV10": [-0.012, -0.071, 0.022], "PBEsol": [-0.019, -0.071, 0.019], "LDA": [0.0, -0.068, 0.018]}, "polarisation_of_the_ions'_shifts_by_formal_charges_uC_per_cm2": {"r²SCAN+rVV10": 9.1, "PBEsol": 9.1, "LDA": 8.3}, "what_explains_them_in_r²SCAN+rVV10": {"by_element": {"Ti": {"mean_bond_A": 1.942, "shortest_bond_A": 1.824, "coordination": 5.5, "largest_shift_A": 0.22, "mean_PBEsol_born_charge_along_a_b_c_e": [5.86, 6.1, 5.6]}, "Sc": {"mean_bond_A": 2.089, "shortest_bond_A": 2.007, "coordination": 5.8, "largest_shift_A": 0.13, "mean_PBEsol_born_charge_along_a_b_c_e": [3.9, 4.77, 4.22]}, "O": {"largest_shift_A": 0.34, "mean_PBEsol_born_charge_along_a_b_c_e": [-2.85, -3.14, -2.83]}, "Cl": {"largest_shift_A": 0.86, "mean_PBEsol_born_charge_along_a_b_c_e": [-2.14, -0.35, -0.94]}}, "framework's_bonds": {"ideal": 48, "lost": 1, "new": 0}, "valence_edge": {"over_the_mean_potential_at_the_oxygen_cores_eV": 122.28, "elements'_shares": {"O": 0.93}}, "conduction_edge": {"over_the_mean_potential_at_the_oxygen_cores_eV": 124.86, "elements'_shares": {"Ti": 0.97}}}, "changes": {"from": "anatase TiO₂, stress-free", "1000 over the mean static permittivity": {"r²SCAN+rVV10": -8.5, "PBEsol": -2.6, "LDA": -8.1, "methods_agree_on_the_sign": "yes"}, "the permittivity between fields of ±1 MV/cm along the most polarisable axis": {"r²SCAN+rVV10": 50.7, "PBEsol": 54.4, "LDA": 31.2, "methods_agree_on_the_sign": "yes"}, "the gap, in eV": {"r²SCAN+rVV10": 0.03, "PBEsol": 0.05, "LDA": 0.03, "HSE06": 0.05, "dielectric-dependent hybrid": 0.15, "methods_agree_on_the_sign": "yes"}}, "r²SCAN+rVV10_structure": {"cell_A": [[3.895, 3.808, -0.029], [3.893, -3.806, 0.03], [-0.002, 0.074, -9.662]], "fractional_positions": {"Ti": "0.0006 0.4996 0.5057; 0.4915 0.9893 0.5046; 0.2163 0.2448 0.2560; 0.2424 0.7568 0.7452; 0.7470 0.2502 0.7392; 0.7585 0.7854 0.2560; 0.4939 0.5078 0.9843", "Sc": "0.9901 0.0117 0.9939", "O": "0.0533 0.5329 0.2975; 0.9966 0.5040 0.7036; 0.9947 0.0041 0.7743; 0.4686 0.9473 0.2968; 0.2509 0.2838 0.0559; 0.2371 0.2335 0.4609; 0.4951 0.0040 0.7036; 0.9834 0.0187 0.2146; 0.2632 0.7369 0.5426; 0.2497 0.7529 0.9460; 0.4947 0.5053 0.7839; 0.7421 0.2599 0.5365; 0.7190 0.7503 0.0562; 0.7661 0.7631 0.4612; 0.7363 0.2652 0.9402", "Cl": "0.6089 0.3925 0.2413"}}, "notes_on_the_results": {"doubts": ["In r²SCAN+rVV10 and the LDA a vibration that carries a dipole is so soft that the static permittivity along a (the most polarisable axis in PBEsol) is uncertain by more than 20%.", "The functionals end in different space groups, which adds to their differences.", "In r²SCAN+rVV10 and PBEsol a field of 1 MV/cm seems to switch the cell to another polarisation or form, which may even lie slightly lower, so the permittivity between the fields includes that jump, and may not be reversible.", "In r²SCAN+rVV10, PBEsol and the LDA the cell is polar, so its permittivity may be a frozen ferroelectric's, and far from that at room temperature."]}, "run_times": ["a search with the learned potential PET-MAD (24 atoms): 94 s on 16 vCPUs (Intel Xeon).", "a search with the learned potential PET-MAD (24 atoms): 220 s on 32 vCPUs (AMD EPYC).", "PBEsol relaxation in VASP, 7 runs (24 atoms): 111 to 464 s each on 16 vCPUs (AMD EPYC, Intel Xeon).", "PBEsol forces on displaced atoms in VASP, 6 runs (24 atoms): 774 to 1,807 s each on 16 vCPUs (AMD EPYC, Intel Xeon).", "r²SCAN+rVV10 relaxation in VASP (24 atoms): 1,088 s on 16 vCPUs (AMD EPYC).", "PBEsol permittivity and Born charges by perturbation theory in VASP, 2 runs (24 atoms): 591 to 704 s each on 16 vCPUs (AMD EPYC, Intel Xeon).", "r²SCAN+rVV10 forces on displaced atoms in VASP, 4 runs (24 atoms): 661 to 1,510 s each on 16 vCPUs (AMD EPYC).", "r²SCAN+rVV10 relaxation under constant forces in VASP, 3 runs (24 atoms): 558 to 1,331 s each on 16 vCPUs (AMD EPYC).", "r²SCAN+rVV10 levels on a fine mesh in VASP (24 atoms): 783 s on 16 vCPUs (Intel Xeon).", "PBEsol relaxation under constant forces in VASP, 2 runs (24 atoms): 207 to 631 s each on 16 vCPUs (AMD EPYC).", "PBEsol levels on a fine mesh in VASP, 2 runs (24 atoms): 229 to 370 s each on 16 vCPUs (AMD EPYC, Intel Xeon).", "LDA relaxation in VASP (24 atoms): 318 s on 16 vCPUs (AMD EPYC).", "LDA forces on displaced atoms in VASP, 3 runs (24 atoms): 120 to 859 s each on 16 vCPUs (AMD EPYC).", "LDA permittivity and Born charges by perturbation theory in VASP (24 atoms): 423 s on 16 vCPUs (AMD EPYC).", "LDA relaxation under constant forces in VASP (24 atoms): 303 s on 16 vCPUs (AMD EPYC).", "LDA levels on a fine mesh in VASP (24 atoms): 400 s on 16 vCPUs (AMD EPYC).", "HSE06 single point in VASP (24 atoms): 451 s on 32 vCPUs (Intel Xeon).", "dielectric-dependent hybrid single point in VASP (24 atoms): 676 s on 32 vCPUs (AMD EPYC)."]}